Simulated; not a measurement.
{"formula": "K2SeF6", "space_group": "P-3m1", "property": "orbital make-up of the electronic states", "method": {"name": "r²SCAN, with Löwdin's projections of the states", "program": "our DFT code", "known_error": "In our tests on 61 crystals, our DFT code and VASP agreed within 0.05 eV on a centre and 1 point on a share nine times in ten, but another choice of orbitals often changes a share by 10 to 60% of itself, and typically moves a centre by 0.1 eV, or by 0.3 for an early metal's d and 0.7 for a metal's p."}, "notes": ["Our DFT code projects the states on free atoms' orbitals, made orthogonal by Löwdin's method, and our own script averages over energy, so counts and shares are approximate.", "A shell's centre is the mean energy of the middle 80% of its filled states, over all its element's atoms, and its marks are the means around their 10% and 90% points. Its count includes its share of the bonds, so a formally empty shell has one too.", "What a shell has below the lowest energy that is counted, as in the 2s bands of N, O and F, is left out, so its count can be short.", "Energies are from the valence-band top, and states are counted down to −12 eV, or −17 for K 3p. A shell may have gaps between its marks, so its centre is a mean and needn't be a level. Weight in a distant band can pull a mark far out, and the centre too.", "The shares of the highest filled and the lowest empty state are means over any states that are degenerate with them. Those within 0.3 eV can differ, since a flatter band nearby can outweigh that state.", "The rest of the states lies in shells that aren't named, such as most elements' outer s, or in no orbital, as between the atoms. Most metals' empty p shells aren't projected on, so their neighbours' counts and shares take in part of that weight.", "These states are calculated without spin–orbit coupling, which would split Se 4p.", "The remaining notes are on the crystal's structure and ground state.", "The gap of a halide in r²SCAN is typically 25 to 35% too narrow, by our tests."], "values": {"filled_shells": {"K 3p": {"electrons_per_atom": 6.0, "centre_eV": -11.27, "lower_mark_eV": -11.4, "upper_mark_eV": -11.2}, "Se 4p": {"electrons_per_atom": 1.7, "centre_eV": -6.37, "lower_mark_eV": -6.5, "upper_mark_eV": -6.1}, "F 2p": {"electrons_per_atom": 5.5, "centre_eV": -3.34, "lower_mark_eV": -5.6, "upper_mark_eV": -2.1}}, "shares_within_0.3_eV_of_the_valence_band_top_percent": {"F 2p": 75, "the rest": 25}, "shares_within_0.3_eV_of_the_conduction_band_bottom_percent": {"Se 4p": 61, "F 2p": 29, "the rest": 10}, "shares_of_the_highest_filled_state_percent": {"F 2p": 75, "the rest": 25}, "shares_of_the_lowest_empty_state_percent": {"Se 4p": 59, "F 2p": 28, "the rest": 13}}, "structure": {"cell": {"a": 5.793, "c": 4.619}, "sites": [["K", "2d", "1/3", "2/3", 0.2899], ["Se", "1a", 0, 0, 0], ["F", "6i", 0.1628, 0.8372, 0.7709]], "relaxed_in": "r²SCAN", "starting_structure": "a calculated one, made by putting other elements into a structure from the Materials Project or the Crystallography Open Database and relaxing it with the learned potential PET-OMat"}, "ground_state": {"method": "r²SCAN", "program": "our DFT code", "energy_above_hull_meV_per_atom": 13, "magnetic_order": "none"}, "notes_on_the_results": {"notes": ["The highest energy at which K 3p holds most of the states is −11.14 eV, and the next band begins 4.50 eV above that."]}, "run_times": {"this_property": ["Our DFT code, r²SCAN single point with density of states (9 atoms, 150 k-points, 1,452-point k-mesh for the density of states): 11 s on 16 vCPUs (Intel Xeon)."]}}